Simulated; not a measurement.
{"formula": "LaNi2Sn2", "space_group": "P4/nmm", "property": "surface energy and work function", "of": {"face": "(1 0 0)", "termination": "LaNi2Sn2, with LaNi2Sn2 at 2.23 Å beneath it as cut"}, "method": {"name": "r²SCAN on a slab", "program": "dft", "known_error": "In our r²SCAN tests, work functions were 0.2 eV too low on average and up to 0.7 (37 faces of 16 crystals), and five elements' mean surface energies within 21% of measurement; compounds' are untested."}, "notes": ["The slab has no spin, so any moment that Ni would take up at the face is left out.", "The surface stress is rough: in our test on one face of a metal, it went from 0.8 to 1.9 N/m with the mesh and the thickness.", "The cut breaks 13.2 La–Ni (3.31 to 3.44 Å), 13.2 La–Sn (3.37 to 3.46 Å), 8.8 Ni–Sn (2.56 to 2.58 Å) and 4.4 Sn–Sn (3.16 Å) bonds per nm², for the two new faces together.", "The slab is bare and stoichiometric. A learned potential (PET-OMat) chose its cut and starting positions, from which r²SCAN relaxed it, with its middle held. A reconstruction may have been missed, and no other thickness was tried.", "The values leave out spin–orbit coupling."], "structure": {"origin_choice": 2, "cell": {"a": 4.469, "c": 10.17}, "sites": [["La", "2c", 0.25, 0.25, 0.2396], ["Ni", "2a", 0.75, 0.25, 0], ["Ni", "2c", 0.25, 0.25, 0.6266], ["Sn", "2b", 0.75, 0.25, 0.5], ["Sn", "2c", 0.25, 0.25, 0.8767]], "relaxed_in": "r²SCAN", "starting_structure": "a calculated one from the Materials Project", "slab": {"atoms": 30, "thickness_A": 13.4, "surface_cell": {"a": 4.47, "b": 10.17, "gamma": 90.0}}}, "values": {"surface_energy_J_per_m2": 1.13, "work_function_eV": 4.03, "tensile_surface_stress_averaged_over_directions_N_per_m": 1.9, "outer_atoms_move_out_from_slab_middle_A": {"La": -0.17, "Ni": {"least": -0.37, "greatest": -0.07}, "Sn": 0.19}}, "ground_state": {"method": "r²SCAN", "program": "dft", "energy_above_hull_meV_per_atom": 0, "magnetic_order": "none"}, "run_times": {"this_property": ["The learned potential PET-OMat, first guess at the structure, which DFT may not use (10 atoms): 12 s on 4 vCPUs (AMD EPYC).", "The learned potential PET-OMat, screening and relaxations of candidate slabs, 3 runs (at most 112 atoms): from 48 s (1 face) to 3.8 min (13 faces) on 16 vCPUs, summing to 5.8 min.", "r²SCAN relaxation in a fixed cell, 3 runs (cell with vacuum): from 23 s (20 atoms, 81 k-points, 4 steps) to 81 s (30 atoms, 36 k-points, 5 steps) on 16 vCPUs (AMD EPYC), summing to 2.6 min.", "r²SCAN single point, 6 runs: from 16 s (10 atoms, 1,183 k-points) to 52 s (30 atoms, 65 k-points, cell with vacuum) on 16 vCPUs (AMD EPYC), summing to 3.5 min.", "Together these used 3.2 vCPU-hours.", "These runs were for 3 cuts of its faces together."]}}